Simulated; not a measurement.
{"formula": "La8FeSn2", "space_group": "C2/m", "property": "plasma frequency and Fermi velocity", "method": {"name": "r²SCAN", "program": "The DFT code and BoltzTraP2 26.3.1", "known_error": "In our tests on 28 metals, its plasma frequencies missed the measured ones by 13% in the median and were mostly too high, most of all in the magnets Fe and FeSn, at 1.7 and 2.6 times the measured."}, "notes": ["BoltzTraP2 interpolated the bands from 1352 irreducible k-points. The sums over the Fermi surface are at 300 K, without spin–orbit coupling. The plasma frequency is Drude's, unscreened. All electrons are taken to have one mean free path λ, which isn't calculated. Correlations that make electrons heavier are left out.", "These are the figures of the magnetic order that is given, and can change much with that order.", "The remaining notes are on the crystal's structure and ground state.", "r²SCAN puts the magnetic metals Cr, Fe and Co too low in energy beside many of their compounds, so one that has been made can seem unstable, most of all where that element is among its competing phases.", "r²SCAN can give a metal moments that are too large, or that the real one lacks, and can choose the wrong order."], "caution": "The crystal's structure or ground state is in some doubt; see the notes after the results.", "values": {"plasma_frequency_eV": 1.93, "rms_fermi_velocity_1e5_m_per_s": 2.3, "resistivity_times_mean_free_path_1e-16_ohm_m2": 33.5, "lowest_plasma_frequency_eV": 1.62, "highest_plasma_frequency_eV": 2.23, "resistivity_times_mean_free_path_along_best_axis_1e-16_ohm_m2": 27.2, "resistivity_times_mean_free_path_along_worst_axis_1e-16_ohm_m2": 42.2, "spin_polarisation_of_current_percent": -2}, "structure": {"cell": {"a": 18.837, "b": 5.654, "c": 6.846, "beta": 109.4}, "sites": [["La", "4i", 0.0843, 0, 0.7825], ["La", "4i", 0.1458, 0, 0.3584], ["La", "4i", 0.2812, 0, 0.8238], ["La", "4i", 0.4986, 0, 0.7811], ["Fe", "2a", 0, 0, 0], ["Sn", "4i", 0.3311, 0, 0.351]], "relaxed_in": "r²SCAN", "starting_structure": "a calculated one from the Alexandria database"}, "ground_state": {"method": "r²SCAN", "program": "dft", "energy_above_hull_meV_per_atom": 74, "magnetic_order": "ferromagnetic", "kind_of_order_is_decided_in_this_method": false}, "notes_on_the_results": {"notes": ["The plasma frequency is 2.23 eV at 15° from c, 1.89 at 15° from the normal to the bc plane and 1.62 along b, with a root mean square of 1.93.", "The resistivity times λ is 27.2 × 10⁻¹⁶ Ω m² at 17° from c, 34.3 at 17° from the normal to the bc plane and 42.2 along b, with a harmonic mean of 33.5.", "The mean plasma frequency is 1.35 eV for the majority spin and 1.38 eV for the minority spin, which add in squares. In these sums the two spins have 0.32 and 0.52 states per eV and atom, with root-mean-square velocities of 2.60 and 2.09 × 10⁵ m/s. With one relaxation time, the current's spin polarisation is 2%, in favour of the minority spin.", "The remaining notes are on the crystal's structure and ground state.", "The magnetic order is undecided, since the lowest states are too close to rank with confidence."]}, "run_times": {"this_property": ["r²SCAN single point with band energies, 8 runs (11 atoms, 384 k-points, spin-polarised): from 91 s (bands at 70 k-points) to 2.5 min (bands at 676 k-points) on 16 vCPUs (AMD EPYC), summing to 16 min.", "BoltzTraP2, band interpolation and Boltzmann transport, 4 runs (11 atoms): from 4 s (15 bands, 70 irreducible k-points) to 13 s (16 bands, 1,352 irreducible k-points) on 4 vCPUs (AMD EPYC), summing to 28 s.", "Together these used 4.3 vCPU-hours."]}}